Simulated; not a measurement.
{"step": "Ti(CH3)I3* → TiI3* + CH3*", "face": "γ-TiAl(110)", "about": "Part of a network of reactions for the thermal atomic layer deposition of TiAl on itself. The slab was cut from the crystal at rev-vdW-DF2's lattice (a = 2.808, c = 4.064 Å), and is 8.4 Å thick, with its lowest 57% of atoms held and Al outermost. Its indices are those of the usual four-atom cell, whose a is √2 times that one. In rev-vdW-DF2 it had the lowest surface energy, by only 1 to 3%, of 8 endings of 5 low-index faces that aren't polar, each in its smallest cell, at chemical potentials midway between those of the film's equilibria with its two neighbouring solids. In rev-vdW-DF2's tests of this slab with Cl, CO and an adatom, a finer k-mesh than the energies' moved an energy of adsorption by up to 0.02 eV (1.3%), a wider cell (where the site was the same) by 0.02 eV (1.4%), and more held layers by 0.09 eV (6.0%), where the percentages are of those energies' mean size. The film is taken to be this form of the crystal, though it may grow in another, or be amorphous. The clean slab has no moment in rev-vdW-DF2, but r²SCAN+rVV10 has a magnetic state that is 5 meV an atom lower, which isn't used.", "method": "Plane-wave PAW DFT in our DFT code. rev-vdW-DF2 made the structures and vibrations, from starts that learned potentials proposed, and r²SCAN+rVV10, optB88-vdW and RPBE are single points on those structures. optB88-vdW is close kin to rev-vdW-DF2, so their agreement shows little, and RPBE has no dispersion, so it binds large fragments too weakly. A star marks what is adsorbed. Each fragment is alone in its cell on a clean face, where a film that grows is crowded and rough. Energies are electronic, with no zero-point energy unless they say so. The slab is Al48Ti36, with its lowest 48 atoms held, in a cell of 1.37 nm² by 25 Å, with a dipole correction. Its k-mesh is 2×2 shifted for structures and 3×3 for energies, which are extrapolated from a Gaussian smearing of 0.2 eV. Each energy had a search for lower electronic states. rev-vdW-DF2's also tested for a magnet, and the other methods have spin only where it found one. Wavenumbers are with the slab held still, so by the reduced mass the stretch of a bond to one of its atoms is too low, by up to about half where that atom is much the lighter. Reactants and products are each at their lowest found, and apart, from runs that aren't among those timed here. Atoms count as bonded within 1.22 times the sum of their covalent radii plus 0.1 Å, and hollows of different stacking aren't told apart.", "search": "The learned potential PET-MAD began 18 scans and 40 guesses with the bonds half made, and refined the lowest, which it also tried at 24 other places. Another learned potential climbed from 32 copies of the lowest tops. DFT tried 1 of the lowest paths, and a lower one may exist. Moves between sites and conformers are taken to be faster than the step. One calculator jumped between all these structures, which is the likely cause of any warning on its trajectory's energy.", "known_errors": ["Against 15 barriers of small molecules on Ru, Rh, Ir and NiAl, derived from measurements (three are those of functionals that match molecular beams, one of them RPBE), the mean absolute error was 0.41 eV (46% of the mean size) in rev-vdW-DF2, 0.50 (55%) in r²SCAN+rVV10, 0.35 (39%) in optB88-vdW and 0.16 (18%) in RPBE. On average rev-vdW-DF2 put the 7 from the gas 0.56 eV (77%) too low, the 5 splittings on the surface 0.29 eV (31%) too low and the 3 recombinations 0.28 eV (22%) too high. In rev-vdW-DF2, 29 differences between them of over 0.2 eV (0.87 on average) were 58% off, and 86% had the right sign. So rev-vdW-DF2 missed our pass mark (0.2 eV and 25%, with differences under 50% off and 85% right in sign). RPBE met it. Trends between faces are barely tested. No measured case had a halogen, a precursor or a large ligand, or was on Mo or a silicide.", "In all 26 whole reactions that were checked against tabulated enthalpies (of metal halides, carbonyls and RuO₄), all four methods put the way from the gaseous precursor to the film too far uphill, by a mean 1.6 to 1.9 eV a molecule (47% to 57% of the mean size). Their spread doesn't show this error, and how it's shared among the steps is unknown.", "A random 162 steps were searched again on PET-MAD alone, about three times as hard and from another seed. In rev-vdW-DF2 its top was over 0.1 eV lower (about 14% of a typical barrier) in 24, and that much higher in 11. Only 10 of the lower ones were converged saddles that lead to the products, and those were at most 0.5 eV lower.", "As a test of the program alone, VASP made r²SCAN+rVV10 single points on the same structures for 1099 steps of smaller fragments without spin. Its barriers differed from our DFT code's by a mean 0.004 eV (0.6% of their mean size), and by at most 0.03."], "outcome": "The top is a saddle that was converged on DFT's forces, with a negative curvature along its mode. DFT relaxations from its two sides gave the structures before and after it. Those could stop at 0.05 eV/Å, so either may be a shelf and no true minimum.", "top_above_the_reactants_eV": {"rev-vdW-DF2": 0.52, "r²SCAN+rVV10": 0.57, "optB88-vdW": 0.52, "RPBE": 0.44, "range": "0.13 eV, 25% of their mean size (0.05 eV without RPBE)"}, "reaction_energy_eV": {"rev-vdW-DF2": 0.19, "r²SCAN+rVV10": 0.28, "optB88-vdW": 0.17, "RPBE": -0.03, "range": "0.31 eV, 185% of their mean size (0.11 eV without RPBE)", "signs": "too near zero to tell"}, "rates": {"about": "By transition-state theory, at kT/h over the highest in free energy of the top and the two sides, with no tunnelling, diffusion or count of equivalent paths. Where two fragments meet, a constant is per site, and is to be multiplied by both coverages. The adsorbate's atoms vibrate harmonically on a rigid slab, with imaginary modes and those under 50 cm⁻¹ raised to that, which understates the entropy of what is loosely bound.", "°C": [200, 300, 400], "forward": {"rev-vdW-DF2_zero_point_change_to_the_top_eV": -0.04, "rev-vdW-DF2_prefactor_over_the_top_at_300_°C_per_s": "3.9e+13", "log10_rate_constant_per_s": {"rev-vdW-DF2": [8.4, 9.4, 10.0], "r²SCAN+rVV10": [7.9, 8.9, 9.6], "optB88-vdW": [8.5, 9.4, 10.1], "RPBE": [9.3, 10.1, 10.7], "range": [1.4, 1.2, 1.1], "range_without_RPBE": [0.6, 0.5, 0.5]}}, "backward": {"rev-vdW-DF2_zero_point_change_to_the_top_eV": -0.02, "rev-vdW-DF2_prefactor_over_the_top_at_300_°C_per_s": "9.2e+11", "log10_rate_constant_per_s": {"rev-vdW-DF2": [8.6, 9.2, 9.6], "r²SCAN+rVV10": [9.0, 9.5, 9.9], "optB88-vdW": [8.4, 9.0, 9.5], "RPBE": [7.2, 8.0, 8.6], "range": [1.8, 1.5, 1.3], "range_without_RPBE": [0.6, 0.5, 0.4]}}}, "in_rev-vdW-DF2": {"apart": {"Ti(CH3)I3*": "Ti to 4 Al and 1 Ti; C to 1 Al; I to 1 Al (×3)", "TiI3*": "Ti to 4 Al and 1 Ti; I to 1 Al (×3)", "CH3*": "C to 1 Al"}, "along_the_path": {"before": {"eV_against_the_top_on_the_structures_mesh": -0.52, "parting_Ti1–C2_Å": 2.36, "bonded": "Ti to 4 Al and 1 Ti; C to 1 Al; I to 1 Al (×3)"}, "top": {"eV_against_the_top_on_the_structures_mesh": 0.0, "parting_Ti1–C2_Å": 3.7, "bonded": "Ti to 4 Al and 1 Ti; C to 1 Al; I to 1 Al (×3)"}, "after": {"eV_against_the_top_on_the_structures_mesh": -0.03, "parting_Ti1–C2_Å": 3.9, "bonded": "Ti to 4 Al and 1 Ti; C to 2 Al; I to 1 Al (×3)"}}, "at_the_top": {"bonds_to_the_slab_Å": {"Ti1–Ti(s)": [2.69], "Ti1–Al(s)": [2.82, 2.92, 2.94, 3.07], "C2–Al(s)": [2.1], "I6–Al(s)": [2.82], "I7–Al(s)": [2.89], "I8–Al(s)": [2.81]}, "own_bonds_Å": {"C2–H3": 1.1, "C2–H4": 1.1, "C2–H5": 1.11, "Ti1–I6": 2.78, "Ti1–I7": 2.74, "Ti1–I8": 2.8}, "bader_charge_e": -1.54, "bader_charges_e": {"Ti1": 1.02, "C2": -0.72, "H3": 0.02, "H4": 0.02, "H5": -0.08, "I6": -0.61, "I7": -0.59, "I8": -0.6}, "work_function_eV": {"clean": 4.29, "with_it": 4.5}, "d_band_centre_of_the_bonded_atoms_when_clean_eV": 1.13, "moment_of_the_cell_μB": 0.18, "largest_move_of_a_slab_atom_Å": 0.16, "wavenumbers_cm-1": "60i 33i 24 38 43 58 70 75 81 89 97 143 182 204 231 385 574 588 1188 1341 1371 2811 2949 3020", "structure_Å": "Ti1 0.00 0.00 1.50; C2 2.52 2.68 1.90; H3 3.53 2.37 2.21; H4 1.78 2.34 2.63; H5 2.52 3.79 2.01; I6 2.23 -0.91 2.90; I7 -1.29 2.01 2.84; I8 -1.59 -1.96 2.72; Ti(s) 0.10 0.17 -1.18; Al(s) 2.20 1.62 0.12; Al(s) -2.03 1.57 0.08; Al(s) -2.08 -1.23 0.05; Al(s) 2.26 -1.19 0.10"}}, "doubts": ["Some of these results are doubtful; see the notes after them."], "notes_on_the_results": {"doubts": ["The top has a moment, but r²SCAN+rVV10 would make the whole slab a magnet. So that method ran without spin, and its energy includes rev-vdW-DF2's change with spin, of -0.00 eV.", "The top has a moment in RPBE that differs from rev-vdW-DF2's by over 2 μB, so that energy may include the slab's own magnetism."]}, "run_times": ["a search for a fragment's poses with the learned potential PET-MAD (92 atoms): 574 s on 16 vCPUs (AMD EPYC).", "a search for a step's saddles with the learned potential PET-MAD (92 atoms): 2,033 s on 16 vCPUs (AMD EPYC).", "rev-vdW-DF2 search for a saddle and its ends in our DFT code, with the learned potential PET-MAD choosing the steps (92 atoms): 373 s on 16 vCPUs (AMD EPYC).", "rev-vdW-DF2 relaxation of a slab in our DFT code (84 atoms): 24 s on 16 vCPUs (AMD EPYC).", "rev-vdW-DF2 single point on a slab in our DFT code, with a search for lower electronic states, 4 runs (84 to 92 atoms): 22 to 650 s each on 16 vCPUs (AMD EPYC, Intel Xeon).", "r²SCAN+rVV10 single point on a slab in our DFT code, with a search for lower electronic states, 2 runs (84 to 92 atoms): 85 to 240 s each on 16 vCPUs (AMD EPYC, Intel Xeon).", "optB88-vdW single point on a slab in our DFT code, with a search for lower electronic states, 2 runs (84 to 92 atoms): 35 to 485 s each on 16 vCPUs (AMD EPYC, Intel Xeon).", "RPBE single point on a slab in our DFT code, with a search for lower electronic states, 2 runs (84 to 92 atoms): 26 to 1,439 s each on 16 vCPUs (AMD EPYC, Intel Xeon).", "searches for saddles and their ends with a learned potential, and not DFT (92 atoms): 49 s on one shared H100.", "rev-vdW-DF2 force constants of an adsorbate by finite differences in our DFT code, 2 runs (92 atoms): 290 to 703 s each on 16 vCPUs (AMD EPYC, Intel Xeon)."]}